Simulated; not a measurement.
{"what": "the O 1s and Si 2p XPS lines at a defect", "defect": "one of the stack's own Si–Si bonds", "passivant": "O", "place": "1.0 Å into the Si from interface 1, Si(001) under Si₄O₅N₂", "stack": "Si₄O₅N₂ on Si(001)", "series": ["XPS lines: the passivants of one bond (at Si109–Si110, one of the stack's own Si–Si bonds) in a stack of Si₄O₅N₂ on Si(001), by the passivant"], "model": "The clean cell has 236 atoms and is 11.5 × 11.5 Å in the plane. It repeats 18 Å of Si and 11 Å of amorphous Si₄O₅N₂, with no vacuum. In the plane the Si has r²SCAN's lattice constant (a = 5.444 Å). The film is one small, fully bonded network of about 2.4 g/cm³, which stands in for the glass. The channel's atoms with one, two and three bonds to O or N number 4, 4 and 1 at interface 1, and 4, 5 and 3 at interface 2. The cell is one of 48 networks that were annealed by switching bonds under a model of springs, with six H atoms on chosen sorts of site. The learned potential PET-MAD relaxed the lowest, and r²SCAN chose among eight for a low energy, a clean gap, a small field in the channel and a usual density. The cell was aged until 47 anneals and pushes with PET-MAD proposed nothing that r²SCAN put 0.01 eV lower. r²SCAN then relaxed its atoms and its period. A real interface has many local structures, and this is only one.", "method": "XPS binding energies by ΔSCF in VASP 6.6.1, with plane waves to 420 eV and PAW potentials, in the screened hybrid HSE06, the meta-GGA r²SCAN and the GGA PBEsol, each self-consistent. A binding energy is the total energy with one core electron taken from one atom, less the ground state's, with the atoms held. The valence electrons relax about the hole. The hole is spherical and has no spin, and the other core electrons are frozen, so there are no multiplets, spin–orbit splittings, satellites or widths. The structures were relaxed beforehand in our DFT code's HSE06. The runs have the one k-point (¼, ¼, ¼). The electron leaves the cell, and the hole's periodic images are removed by this study's own solution of Komsa and Pasquarello's model, with the layers' calculated optical permittivities. That leaves a lone hole at its nearest interface, with the thick layer on each side going on for ever, and with any layer of under 8.5 Å between them as it is. No layer has free carriers. The defect has the lowest form that a search found near its site, from starts that were built by rule or proposed by learned potentials. It's named as it was built, and its bonds show what it became. Only a few of the added and near atoms have a hole. Most near ones were picked for a bond to an added atom or for the largest change of their potential in our DFT code, so they aren't typical. Each charge has the spin that a search for lower electronic states found in our DFT code, and keeps it with the hole. Of the charges that stayed at the defect, those given are up to three that HSE06 has lowest as the Fermi level crosses the gap of Si, with the one at its top, and the neutral one of a bare O vacancy. None under −4 was tried, and those over +4 only for some impurities and added protons. The defect's own images are removed by that model too, with static permittivities, and its cell is lined up with the clean stack at the far atoms. The PAW files are H, N, O and Si_GW. VASP's warning from BRMIX comes once, as a charged cell's run starts from neutral atoms' densities, and is harmless there. Where mixing didn't settle, a run went on by direct minimisation, and any error from FEXCP is that first try's.", "known_errors": "Against measurements, this study's HSE06 values (r²SCAN's at metals) were off on average by 0.32 eV (28.4%) in 55 shifts of atoms at interfaces or defects (with the right sign in 50 of the 51 of 0.3 eV or more), 0.33 eV (12.1%) in 16 shifts between layers (with the right sign in 16 of the 16 of 0.3 eV or more) and 0.42 eV (42% of a typical shift of 1 eV) in 38 lines counted from another element's or from a metal's Fermi level. Our marks are 25% with nine right signs in ten for each of the first two groups, and 0.5 eV for the third. By those, the first misses. Without GeO₂'s values, whose miss led us to change Ge's PAW file, the first group was 0.29 eV (26.6%) off, and the first misses. 49 more measured values have no calculated one. A measured peak's assignment to a bonding is itself often inferred, and some were measured on another shell, as Ga's and Ge's 3d. Of the shifts in the first two groups, O's 12 were 0.50 eV (32.1%) off; Si's 36 were 0.20 eV (10.8%) off. As a test of the frozen core, HSE06's shifts between gas molecules were set against all-electron ΔSCF in PySCF: O 1s was, on average over 15 shifts, 0.02 eV (1%) off; Si 2p was, on average over 5 shifts, 0.26 eV (12%) too large. In r²SCAN, a cell of twice the area moved six shifts in three clean stacks by up to 0.04 eV (4% of a shift of 1 eV), and a 4 × 4 mesh of k-points by up to 0.01. A shift between two layers includes this model's interface dipole. Its error can only be judged from the band offsets, which have the functional's own error too. Over this study's defects the size checks average 0.02, 0.03 and 0.07 eV at charges 0, ±1 and ±2 (about 9, 3 and 6% of the initial-state changes), though far-reaching forms have none. At ±3 and ±4, where few have one, the correction for the defect's images averages 0.4 eV (25%). No higher charge has one, so those are the least sure. ", "conventions": "A shift is positive where the binding energy is higher, and counts from a layer's mean line in the clean stack: O 1s from that of the amorphous Si₄O₅N₂ and Si 2p from that of the Si. A mean line is that of the layer's regular inner atoms, with their mean initial state and the mean screening of up to three of them. A shift's initial-state part is that of the core's Kohn–Sham level in the ground state, and its final-state part is the rest, which comes from how the hole is screened. Each binding energy is calculated as a difference from the same line in a gas, and put on an absolute scale by the measured O 1s at 539.9 eV in H₂O (as given in Huang, J. Chem. Theory Comput., 20, 7990, 2024) and Si 2p at 107.3 eV in SiH₄ (as given in Ozaki, arXiv:1607.05544, 2016). A shift uses no measured value. The valence edge of Si is its bulk's, at the layer's middle in the clean stack, in each functional's own bands, and a crystal's includes spin–orbit coupling. Its distance from this cell's last filled level is our DFT code's, with r²SCAN's for PBEsol. A measurement from the Fermi level is higher by that level's height over the edge. An IAO charge is an atom's charge in our DFT code's intrinsic atomic orbitals, in HSE06, without the hole. Atoms keep their numbers in the clean stack. A depth counts from the plane that divides two layers, which an interface's own atoms can lie on either side of. Both interfaces are Si(001) under Si₄O₅N₂. Added atoms follow the last. A change is an atom's binding energy with the defect, less its own in the clean stack. Places in Å count from the defect's centre, with z across the layers.", "mean_lines_of_the_clean_stack": [{"line": "Si 2p", "layer": "Si", "inner_atoms": 81, "of_which_a_hole_counts_in_the_mean": 1, "shift_eV": "the zero", "Si 2p binding energy from the valence edge of Si, eV": {"HSE06": 99.16, "r²SCAN": 99.3, "PBEsol": 99.62}, "standard_deviation_of_their_initial_state_shifts_in_PBEsol_eV": 0.12, "slope_of_the_layer's_initial_state_shifts_along_z_in_PBEsol_eV_per_nm": 0.03, "part of the line that is screening by the other layers, in the continuum model, eV": 0.02}, {"line": "Si 2p", "layer": "amorphous Si₄O₅N₂", "inner_atoms": 14, "of_which_a_hole_counts_in_the_mean": 3, "shift_eV": {"HSE06": 3.64, "r²SCAN": 3.76, "PBEsol": 3.39}, "Si 2p binding energy from the valence edge of Si, eV": {"HSE06": 102.8, "r²SCAN": 103.06, "PBEsol": 103.01}, "standard_deviation_of_their_initial_state_shifts_in_PBEsol_eV": 0.24, "slope_of_the_layer's_initial_state_shifts_along_z_in_PBEsol_eV_per_nm": -0.26, "part of the line that is screening by the other layers, in the continuum model, eV": -0.2}, {"line": "O 1s", "layer": "amorphous Si₄O₅N₂", "inner_atoms": 17, "of_which_a_hole_counts_in_the_mean": 3, "shift_eV": "the zero", "O 1s binding energy from the valence edge of Si, eV": {"HSE06": 532.01, "r²SCAN": 532.35, "PBEsol": 532.5}, "standard_deviation_of_their_initial_state_shifts_in_PBEsol_eV": 0.14, "slope_of_the_layer's_initial_state_shifts_along_z_in_PBEsol_eV_per_nm": -0.26, "part of the line that is screening by the other layers, in the continuum model, eV": -0.19}], "the_same_atoms_in_the_clean_stack": [{"atom": "Si109", "place": "0.9 Å into the Si from interface 1", "bonds_angstrom": {"O222": 1.649, "Si105": 2.386, "Si100": 2.439, "Si110": 2.507}, "iao_charge": 0.55, "Si 2p shift, eV": {"HSE06": 1.26, "r²SCAN": 1.26, "PBEsol": 1.12}, "parts_of_PBEsol's_shift_eV": {"initial_state": 0.89, "final_state": 0.23}}, {"atom": "Si110", "place": "1.1 Å into the Si from interface 1", "bonds_angstrom": {"O224": 1.648, "Si101": 2.339, "Si102": 2.379, "Si109": 2.507}, "iao_charge": 0.55, "Si 2p shift, eV": {"HSE06": 1.04, "r²SCAN": 1.05, "PBEsol": 0.93}, "parts_of_PBEsol's_shift_eV": {"initial_state": 0.66, "final_state": 0.27}}, {"atom": "O222", "place": "0.6 Å into the amorphous Si₄O₅N₂ from interface 1", "bonds_angstrom": {"Si180": 1.625, "Si109": 1.649}, "bond_angles_degrees": [168], "iao_charge": -0.9, "O 1s shift, eV": {"HSE06": -0.78, "r²SCAN": -0.79, "PBEsol": -0.77}, "parts_of_PBEsol's_shift_eV": {"initial_state": 0.08, "final_state": -0.85}}], "with_the_defect": [{"charge": "0", "net_spin_moment_mu_B": 0, "Fermi levels at which our DFT code's HSE06 has it lowest of the charges that stayed at the defect, in eV over the valence edge of Si where that layer comes nearest, in a gap of 1.13 eV": [0.0, 1.13], "place": "0.9 Å into the Si from interface 1", "new_bonds_angstrom": {"Si109–O237": 1.63, "Si110–O237": 1.63}, "broken_bonds_angstrom": {"Si109–Si110": 3.14}, "atoms_with_a_hole": [{"atom": "O237", "which": "added", "place": "0.6 Å into the Si from interface 1", "bonds_angstrom": {"Si110": 1.629, "Si109": 1.633}, "bond_angles_degrees": [148], "iao_charge": -0.9, "O 1s shift, eV": {"HSE06": -1.12, "r²SCAN": -1.11, "PBEsol": -1.09}, "parts_of_PBEsol's_shift_eV": {"initial_state": -0.06, "final_state": -1.03}}, {"atom": "Si109", "which": "bonded to the added O", "place": "0.9 Å into the Si from interface 1", "bonds_angstrom": {"O222": 1.625, "O237": 1.633, "Si105": 2.366, "Si100": 2.422}, "iao_charge": 1.06, "Si 2p shift, eV": {"HSE06": 1.86, "r²SCAN": 1.89, "PBEsol": 1.67}, "parts_of_PBEsol's_shift_eV": {"initial_state": 1.03, "final_state": 0.64}, "change_eV": {"HSE06": 0.59, "r²SCAN": 0.64, "PBEsol": 0.55}, "parts_of_PBEsol's_change_eV": {"initial_state": 0.15, "final_state": 0.4}}, {"atom": "Si110", "which": "bonded to the added O", "place": "1.1 Å into the Si from interface 1", "bonds_angstrom": {"O237": 1.629, "O224": 1.629, "Si101": 2.317, "Si102": 2.358}, "iao_charge": 1.06, "Si 2p shift, eV": {"HSE06": 1.61, "r²SCAN": 1.66, "PBEsol": 1.46}, "parts_of_PBEsol's_shift_eV": {"initial_state": 0.77, "final_state": 0.69}, "change_eV": {"HSE06": 0.57, "r²SCAN": 0.61, "PBEsol": 0.53}, "parts_of_PBEsol's_change_eV": {"initial_state": 0.11, "final_state": 0.42}}, {"atom": "O222", "which": "2.7 Å from the defect's centre", "place": "0.6 Å into the amorphous Si₄O₅N₂ from interface 1", "bonds_angstrom": {"Si180": 1.612, "Si109": 1.625}, "bond_angles_degrees": [163], "iao_charge": -0.91, "O 1s shift, eV": {"HSE06": -0.74, "r²SCAN": -0.75, "PBEsol": -0.72}, "parts_of_PBEsol's_shift_eV": {"initial_state": -0.07, "final_state": -0.65}, "change_eV": {"HSE06": 0.04, "r²SCAN": 0.04, "PBEsol": 0.05}, "parts_of_PBEsol's_change_eV": {"initial_state": -0.15, "final_state": 0.2}}], "near_atoms_angstrom": {"O237": [0.0, 0.02, 0.3], "Si110": [-0.03, 1.55, -0.25], "Si109": [0.04, -1.58, -0.05], "O222": [0.34, -2.23, 1.41], "O224": [-0.34, 2.53, 1.02], "Si101": [-1.88, 1.75, -1.63], "Si105": [1.95, -1.9, -1.4], "Si102": [2.07, 1.87, -1.28], "Si100": [-1.98, -2.09, -1.28], "O231": [-2.18, -0.28, 2.34], "Si95": [1.98, 0.01, -2.79], "Si92": [-1.9, -0.23, -2.84], "O206": [-0.38, 1.43, 3.42], "Si169": [0.09, 2.77, 2.55], "Si176": [-1.27, 0.03, 3.64], "Si180": [0.22, -2.69, 2.95], "H119": [-0.01, -4.03, -0.15], "O191": [-0.37, -1.37, 3.79], "Si116": [-3.79, 1.42, -0.34], "N131": [-3.49, 1.95, 1.3], "O223": [1.71, 3.01, 2.48]}, "PBEsol's initial-state changes of the near atoms' lines, with no hole, eV": {"Si110 2p": 0.11, "Si109 2p": 0.15, "O222 1s": -0.15, "O224 1s": -0.01, "Si101 2p": -0.1, "Si105 2p": -0.08, "Si102 2p": -0.09, "Si100 2p": -0.04, "O231 1s": -0.08, "Si95 2p": 0.04, "Si92 2p": 0.07, "O206 1s": 0.07, "Si169 2p": -0.05, "Si176 2p": 0.07, "Si180 2p": -0.09, "O191 1s": 0.06, "Si116 2p": 0.01, "N131 1s": 0.02, "O223 1s": -0.02}}], "agreement_of_the_functionals_on_the_changes": {"margin": 0.1, "all methods": {"on_each_atom's_sign": {"agree": 2, "disagree": 0, "too_close_to_tell": 1}, "on_each_pair's_order": {"agree": 2, "disagree": 0, "too_close_to_tell": 1}}, "r²SCAN against HSE06": {"on_each_atom's_sign": {"agree": 2, "disagree": 0, "too_close_to_tell": 1}, "on_each_pair's_order": {"agree": 2, "disagree": 0, "too_close_to_tell": 1}, "mean_difference": 0.03, "mean_absolute_difference_as_percent_of_the_mean_size": 7.5, "mean_absolute_difference_in_changes_between_atoms_as_percent_of_their_mean_size": 9.1}, "PBEsol against HSE06": {"on_each_atom's_sign": {"agree": 2, "disagree": 0, "too_close_to_tell": 1}, "on_each_pair's_order": {"agree": 2, "disagree": 0, "too_close_to_tell": 1}, "mean_difference": -0.0233, "mean_absolute_difference_as_percent_of_the_mean_size": 7.5, "mean_absolute_difference_in_changes_between_atoms_as_percent_of_their_mean_size": 9.1}}, "median minutes for one hole on 32 CPUs, with each functional starting from the last one's orbitals": {"PBEsol": 3.1, "r²SCAN": 3.9, "HSE06": 17.0}, "run_times": ["single points of the ground state in VASP, in PBEsol, then r²SCAN, then HSE06, 2 runs (236 to 237 atoms): 1,782 to 1,799 s each on 32 vCPUs (AMD EPYC).", "single points with a core hole in VASP, in PBEsol, then r²SCAN, then HSE06, 14 runs (236 to 237 atoms): 923 to 1,903 s each on 32 vCPUs (AMD EPYC, Intel Xeon)."]}